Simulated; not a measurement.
{"formula": "Eu", "space_group": "Im-3m", "property": "sound speeds, the Debye temperature, and rough estimates of the thermal conductivity", "method": {"name": "Christoffel's equation for sound, starting from the crystal as relaxed in PBEsol", "program": "dft", "run_in": "PBEsol", "by_quantity": ["Debye temperature, longitudinal speed of sound, transverse speed of sound: PBEsol, from the elastic constants"], "in_general": "The elastic constants, from strained cells in the ground state's own method, give the speeds and the Debye temperature. Cahill's model gives the conductivity of a glass, and Slack's formula a rough one for the crystal, with no scattering calculated and the anharmonicity guessed from Poisson's ratio. In our test on 51 measured crystals, with r²SCAN's elastic constants, Slack's was typically off by a factor of 2.6, either way. The ground state's own program gives the stresses. Our own scripts fit the elastic constants to them, and apply the published formulas."}, "structure": {"cell": {"a": 4.238}, "sites": [["Eu", "2a", 0, 0, 0]], "relaxed_in": "PBEsol", "starting_structure": "a measured one from the Crystallography Open Database"}, "values": {"longitudinal_sound_speed_of_a_polycrystal_in_km/s": 2.09, "shear_sound_speed_of_a_polycrystal_in_km/s": 1.2, "Debye_mean_of_the_sound_speeds_in_km/s": 1.24, "highest_sound_speed_in_any_direction_in_km/s": 2.53, "lowest_sound_speed_in_any_direction_in_km/s": 0.67, "acoustic_impedance_of_a_polycrystal_in_MRayl": 13.8, "Debye_temperature_from_the_elastic_constants_in_K": 110, "least_lattice_thermal_conductivity_at_300_K_by_Cahill's_model_in_W/(m_K)": 0.22, "lattice_thermal_conductivity_at_300_K_by_Slack's_formula_in_W/(m_K)": null}, "notes_on_the_results": {"notes": ["Sound, from the elastic constants by the DFT code's PBEsol: in a polycrystal 2.09 km/s lengthwise and 1.20 in shear, from a bulk modulus of 16.1 GPa, a shear modulus of 9.6 GPa and a density of 6.63 g/cm³. Its acoustic impedance is 13.8 MRayl.", "The three waves' speeds in km/s are 1.74, 1.73 and 1.73 along a. Over all directions they range from 0.67 to 2.53.", "Debye temperature: 110 K, from a mean speed of 1.24 km/s, which is over the single crystal's directions and weights the slowest waves most.", "Cahill's model gives 0.22 W/(m K) at 300 K for the conductivity that its lattice would have as a glass, which is roughly the least that it could have.", "In PBEsol it is a metal, whose electrons carry and scatter heat, so Slack's estimate is left out."]}, "run_times": {"this_calculation": ["PBEsol relaxation in a fixed cell for the elastic constants, 7 runs (4 atoms, 2,400 k-points, spin-polarised): from 62 s (1 step) to 4.5 min (5 steps) on 16 vCPUs (AMD EPYC), summing to 15 min."]}}